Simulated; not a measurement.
{"formula": "Nb5S2", "space_group": "I4/mmm", "property": "electric field gradients and quadrupole couplings", "method": {"name": "r²SCAN+rVV10", "program": "dft", "known_error": "In our tests on 74 crystals, 83 quadrupole couplings of various elements lay typically 10% from the measured ones, and within 25% four times in five, though small ones can be far off."}, "notes": ["The gradients are for atoms at rest. Vzz is the tensor's principal value of largest size. A coupling is the size of eQVzz/h, for the isotope's tabulated quadrupole moment Q (Stone, IAEA, INDC(NDS)-0833, 2021). A site's number counts its element's sites in the structure's order."], "caution": "Some of these results are doubtful; see the notes after them.", "values": {"sites": {"Nb1": {"Vzz_1e21_V_per_m2": 3.6, "asymmetry": 0.0, "Vzz_axis": "along c", "isotope": "93Nb", "quadrupole_coupling_size_MHz": 27.8, "highest_NQR_line_MHz": 4.64}, "Nb2": {"Vzz_1e21_V_per_m2": 0.51, "asymmetry": 0.0, "Vzz_axis": "along c", "isotope": "93Nb", "quadrupole_coupling_size_MHz": 3.96, "highest_NQR_line_MHz": 0.661}, "Nb3": {"Vzz_1e21_V_per_m2": 2.39, "asymmetry": 0.0, "Vzz_axis": "along c (towards a neighbouring S)", "isotope": "93Nb", "quadrupole_coupling_size_MHz": 18.5, "highest_NQR_line_MHz": 3.08}, "S": {"Vzz_1e21_V_per_m2": 1.39, "asymmetry": 0.0, "isotope": "33S", "quadrupole_coupling_size_MHz": 2.34, "highest_NQR_line_MHz": 1.17}}}, "structure": {"cell": {"a": 3.316, "c": 21.82}, "sites": [["Nb", "2a", 0, 0, 0], ["Nb", "4e", 0, 0, 0.1549], ["Nb", "4e", 0, 0, 0.4259], ["S", "4e", 0, 0, 0.3027]], "relaxed_in": "r²SCAN+rVV10", "starting_structure": "a calculated one, made by putting other elements into a structure from the Materials Project or the Crystallography Open Database and relaxing it with the learned potential PET-OMat"}, "ground_state": {"method": "r²SCAN+rVV10", "program": "dft", "energy_above_hull_meV_per_atom": 48, "magnetic_order": "none"}, "notes_on_the_results": {"notes": ["At Nb2, a coarser mesh of k-points changes the gradient by 10%.", "By Löwdin's projections, Nb1's d orbitals hold 4.30 electrons, and dxy + dx²−y² − (dxz + dyz)/2 − dz² is +0.01, with z along the axis of Vzz; Nb2's d orbitals hold 4.28 electrons, and dxy + dx²−y² − (dxz + dyz)/2 − dz² is −0.24, with z along the axis of Vzz; Nb3's d orbitals hold 4.27 electrons, and dxy + dx²−y² − (dxz + dyz)/2 − dz² is 0.00, with z along the axis of Vzz. These counts move charge from anions to cations, so they compare only between sites with like neighbours, and to about 0.03 electron. A positive imbalance makes Vzz more positive, but uneven p orbitals, which aren't counted, often outweigh it.", "At S, a coarser mesh of k-points may change the gradient by up to a quarter, or by 0.04 × 10²¹ V/m² where it is small.", "The remaining notes are on the crystal's structure and ground state.", "The crystal's strongest bonds, judged by their lengths, formed layers before its relaxation, and now form a three-dimensional network."]}, "run_times": {"this_property": ["r²SCAN+rVV10 single point with electric field gradients, 2 runs (7 atoms): 7 s (1,600 k-points) and 11 s (3,125 k-points) on 16 vCPUs (AMD EPYC).", "r²SCAN+rVV10 single point (7 atoms, 675 k-points): 14 s on 4 vCPUs (AMD EPYC).", "Together these used 5.7 vCPU-minutes."]}}